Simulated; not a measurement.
{"formula": "BaTaSe3", "space_group": "P6_3/mmc", "property": "Seebeck coefficient against doping and temperature", "of": {"carriers": "holes"}, "method": {"name": "Boltzmann equation at a constant relaxation time, on HSE06's bands with spin–orbit coupling, as our own script fitted them to its levels and r²SCAN's", "program": "The DFT code and BoltzTraP2 26.3.1", "known_error": "In our tests on five undoped semimetals at 300 K, it had the wrong sign in two, and missed the measured coefficients by 8 to 79 μV/K, while it gave another, Fe₂VAl, a false gap of about 1 eV. In later tests with the DFT code on ScAs and WSi₂, whose bands overlap by over 1 eV, it had the right signs, and missed their small coefficients by up to 7 μV/K. Our only test on a doped crystal whose bands overlap by over 0.1 eV in r²SCAN was Cu₃SbSe₄, which is really a semiconductor, and there it missed measured coefficients by up to 370 μV/K."}, "notes": ["BoltzTraP2 interpolated the bands from 580 k-points that symmetry leaves distinct, and misses further points near the edges by about 5 meV.", "Each mass is that of one parabolic band with as many holes and the same conductivity or Seebeck coefficient. Those are of the holes alone, and count the undoped crystal's own among them.", "The values without an axis are for grains of all orientations side by side.", "While one sign of carrier conducts, the coefficient depends on how the relaxation time changes with energy, and not on its length. The second set of values has scattering in proportion to the density of states, which in doped crystals missed measurements by more, nearly always falling short, and sometimes had the wrong sign. Among undoped semimetals it had the measured sign in CoSi, NbP, NbAs, TaAs and ScAs, but on r²SCAN's bands not in Fe₂VAl.", "Doping only moves the Fermi level in the static crystal's bands, which is crude at 10²¹ per cm³. Phonon drag and polarons are left out, and whether the crystal can be so doped or so heated isn't calculated."], "caution": "Some of these results are doubtful; see the notes after them.", "values": {"seebeck_coefficient_microvolt_per_K": null}, "structure": {"cell": {"a": 7.178, "c": 5.85}, "sites": [["Ba", "2c", "1/3", "2/3", 0.25], ["Ta", "2a", 0, 0, 0], ["Se", "6h", 0.8265, 0.653, 0.25]], "relaxed_in": "r²SCAN+rVV10", "starting_structure": "a calculated one from the Materials Project"}, "ground_state": {"method": "r²SCAN+rVV10", "program": "dft", "energy_above_hull_meV_per_atom": 0, "magnetic_order": "none"}, "notes_on_the_results": {"notes": ["The fit to HSE06's levels misses by more than our check allows. So the figures are only a guide, and aren't counted as this crystal's values.", "The bands are r²SCAN's, corrected by a fit to HSE06's own levels at 60 k-points. Near the edges the fit misses a point that is left out of it by about 36 meV, on average.", "The bands have an overlap of 0.64 eV, against an overlap of 0.55 eV in r²SCAN with spin–orbit coupling. A narrow gap or an overlap can change much with the method, and these results with it. HSE06 was made self-consistent on a thin k-mesh, which can widen a narrow gap by about 0.05 eV.", "Within 0.3 eV of their top, the valence bands have maxima at H (2 valleys) and at L (3 valleys, 0.20 eV lower). Near the conduction band's bottom the fit misses one of HSE06's own levels by 36 meV. Valleys with a barrier of under 15 meV between them count as one.", "If the real crystal has a gap, even HSE06 may leave it too narrow or closed, since the structure was relaxed without one, which can move the bonds that set it.", "The undoped crystal's own electrons and holes change the coefficient by 10 μV/K or more up to 10²¹ per cm³ at 300 K, up to 10²¹ at 600 K and up to 10²¹ at 900 K, and the second set's often at heavier doping and lower temperature too. Those values, of which some even have their sign reversed, hang on the overlap, and on giving electrons and holes the same relaxation time.", "The undoped values hang on the overlap, and the coefficient above all on the assumption that electrons and holes have the same relaxation time.", "The highest power factor is sought among the dopings of 10¹⁷ to 10²¹ per cm³ that give the coefficient the carriers' own sign, and leave the Fermi level within 0.5 eV of the overlap. At 300, 600 and 900 K it is still rising at one of those limits. At 300, 600 and 900 K its coefficient is under 100 μV/K in size, so the carriers' own conduction of heat would leave a poor thermoelectric."]}, "run_times": {"this_property": ["r²SCAN single point, 2 runs (10 atoms): 11 s (4×4×4 k-mesh) and 15 s (441 k-points) on 4 vCPUs (AMD EPYC).", "r²SCAN single point with band energies, 2 runs (10 atoms, 252 k-points): 13 s (bands at 92 k-points) and 20 s (bands at 249 k-points) on 16 vCPUs (AMD EPYC).", "r²SCAN single point with band energies (10 atoms, 252 k-points, bands at 17 k-points): 16 s on 4 vCPUs (AMD EPYC).", "r²SCAN+SOC single point with band energies, 13 runs (10 atoms, 252 k-points): from 15 s (bands at 6 k-points) to 51 s (bands at 80 k-points) on 16 vCPUs (AMD EPYC), summing to 7.3 min.", "Gaussian-process model of a hybrid's correction to the bands, 5 runs: 2 to 4 s each on 4 vCPUs (AMD EPYC), summing to 12 s.", "HSE06+SOC single point with band energies, 5 runs (10 atoms, 3×3×3 k-mesh, light settings): from 7.2 min (bands at 9 k-points) to 9.8 min (bands at 12 k-points) on 32 vCPUs (AMD EPYC), summing to 43 min.", "BoltzTraP2, band interpolation and Boltzmann transport (10 atoms, 7 bands, 580 irreducible k-points): 22 s on 4 vCPUs (AMD EPYC).", "BoltzTraP2, band interpolation and search for valleys (10 atoms, 7 bands, 580 irreducible k-points): 19 s on 4 vCPUs (AMD EPYC).", "Together these used 25 vCPU-hours."]}}